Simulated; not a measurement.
{"formula": "Ti3Cu2In2", "space_group": "Cmmm", "property": "relaxed structure and formation energy", "method": {"name": "r²SCAN", "program": "dft", "known_error": "On alloys and other crystals with few anions or none in our tests, it missed measured formation enthalpies by 0.05 eV per atom and volumes by 1.5% on average. Its competing phases and elements may have used any of our builds. Put on one zero, their energies agreed within 0.13 meV per atom in nine of ten, but about one magnetic run in fifty ended in another state."}, "notes": ["A learned potential took the relaxation's first steps, and DFT finished it. No distortion of lower symmetry was looked for, except any that an order of spins or orbitals brings, so the crystal may be unstable against one.", "The hull is built from a list of measured and predicted phases of these elements, in the same method. Most of those were relaxed by a learned potential and then loosely by DFT, which in a few left the potential's cell as it was.", "In our tests the cohesive energies of 22 transition metals missed by 0.4 eV per atom on average, and a compound carries its elements' errors in proportion.", "The states at the Fermi level are averaged over about 0.1 eV.", "A label such as Ti1 counts that element's sites, in the structure's order.", "The formation energy is relative to ω-Ti (lower in r²SCAN than its usual form), fcc Cu and tetragonal In.", "Our list of phases has no other structure of this formula, so none was compared.", "r²SCAN can give a metal moments that are too large, or that the real one lacks, and can choose the wrong order."], "structure": {"cell": {"a": 4.241, "b": 18.98, "c": 2.915}, "sites": [["Ti", "2a", 0, 0, 0], ["Ti", "4i", 0, 0.1637, 0], ["Cu", "4j", 0, 0.2812, 0.5], ["In", "4j", 0, 0.4192, 0.5]], "relaxed_in": "r²SCAN", "before_relaxation": {"source": "a calculated one from the Alexandria database", "space_group": "Cmmm", "cell": {"a": 4.178, "b": 19.4, "c": 2.924}, "sites": [["Ti", "2a", 0, 0, 0], ["Ti", "4i", 0, 0.1653, 0], ["Cu", "4j", 0, 0.2824, 0.5], ["In", "4j", 0, 0.4194, 0.5]]}}, "values": {"formation_energy_eV_per_atom": -0.183, "energy_above_hull_meV_per_atom": 52, "cohesive_energy_eV_per_atom": 3.99, "band_gap_eV": 0.0, "states_at_fermi_level_per_eV_per_atom": 0.45, "unenhanced_sommerfeld_coefficient_mJ_per_K2_per_mol_of_atoms": 1.05, "density_g_per_cm3": 7.08, "volume_Å3_per_atom": 16.76, "magnetic_order": "antiferromagnetic", "kind_of_order_is_decided_in_this_method": true, "net_moment_μB_per_formula_unit": 0.0, "dimensions_of_bonding": 3, "is_polar": false, "nearest_neighbours_Å": {"Cu–Cu": 2.43, "Cu–In": 2.62, "Ti–Cu": 2.66, "Ti–Ti": 2.91}, "neighbours": {"Ti1": "4 Ti (2 at 2.91 and 2 at 3.11 Å) and 8 In at 3.00 Å [cuboctahedron]", "Ti2": "6 Cu (2 at 2.66 and 4 at 2.78 Å), 3 Ti (2 at 2.91 and 1 at 3.11 Å) and 4 In at 3.02 Å", "Cu": "4 Cu (2 at 2.43 and 2 at 2.91 Å), 1 In at 2.62 Å and 6 Ti (2 at 2.66 and 4 at 2.78 Å)", "In": "1 Cu at 2.62 Å, 3 In (2 at 2.91 and 1 at 3.07 Å) and 8 Ti (4 at 3.00 and 4 at 3.02 Å) [cuboctahedron]"}, "lowest_mixture_of_other_formulas": [{"formula": "Ti2Cu2In", "space_group": "P4_2/mnm", "share_of_atoms": 0.714, "formation_energy_eV_per_atom": -0.223, "structure_is_by_analogy": true}, {"formula": "TiIn", "space_group": "P4/mmm", "share_of_atoms": 0.286, "formation_energy_eV_per_atom": -0.263, "structure_is_from": "the Materials Project"}], "energy_above_that_mixture_meV_per_atom": 52}, "run_times": {"relaxation_and_ground_state": ["The learned potential PET-MAD, first guess at the structure, which DFT may not use (7 atoms): 13 s on 4 vCPUs (AMD EPYC).", "r²SCAN single point, 10 runs: from 7 s (7 atoms, 280 k-points, light settings) to 2.0 min (14 atoms, 140 k-points, spin-polarised, light settings) on 4 vCPUs (AMD EPYC), summing to 4.9 min.", "r²SCAN single point, 6 runs (spin-polarised): from 14 s (14 atoms, 140 k-points, light settings) to 26 s (7 atoms, 768 k-points) on 16 vCPUs (AMD EPYC), summing to 1.9 min.", "r²SCAN relaxation, 3 runs (spin-polarised): from 18 s (14 atoms, 160 k-points, 6 steps) to 29 s (7 atoms, 768 k-points, 6 steps) on 16 vCPUs (AMD EPYC), summing to 75 s.", "r²SCAN single point, 3 runs (14 atoms, spin-polarised, light settings): from 20 s (160 k-points) to 2.7 min (192 k-points) on 16 vCPUs (AMD EPYC), summing to 3.5 min.", "r²SCAN single point with band energies (14 atoms, 360 k-points, bands at 271 k-points, spin-polarised): 42 s on 16 vCPUs (AMD EPYC).", "Together these used 2.3 vCPU-hours."]}}